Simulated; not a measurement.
{"formula": "Ti2VRh", "space_group": "P4/mmm", "property": "plasma frequency and Fermi velocity", "method": {"name": "r²SCAN", "program": "The DFT code and BoltzTraP2 26.3.1", "known_error": "In our tests on 28 metals, its plasma frequencies missed the measured ones by 13% in the median and were mostly too high, most of all in the magnets Fe and FeSn, at 1.7 and 2.6 times the measured."}, "notes": ["BoltzTraP2 interpolated the bands from 2662 irreducible k-points. The sums over the Fermi surface are at 300 K, without spin–orbit coupling. The plasma frequency is Drude's, unscreened. All electrons are taken to have one mean free path λ, which isn't calculated. Correlations that make electrons heavier are left out.", "These are the figures of the magnetic order that is given, and can change much with that order.", "The remaining notes are on the crystal's structure and ground state.", "r²SCAN can give a metal moments that are too large, or that the real one lacks, and can choose the wrong order."], "structure": {"cell": {"a": 3.076, "c": 6.338}, "sites": [["Ti", "2g", 0, 0, 0.2531], ["V", "1c", 0.5, 0.5, 0], ["Rh", "1d", 0.5, 0.5, 0.5]], "relaxed_in": "r²SCAN", "starting_structure": "a calculated one from the Alexandria database"}, "values": {"plasma_frequency_eV": 3.1, "rms_fermi_velocity_1e5_m_per_s": 2.77, "resistivity_times_mean_free_path_1e-16_ohm_m2": 15.5, "lowest_plasma_frequency_eV": 2.96, "highest_plasma_frequency_eV": 3.17, "resistivity_times_mean_free_path_along_best_axis_1e-16_ohm_m2": 15.0, "resistivity_times_mean_free_path_along_worst_axis_1e-16_ohm_m2": 16.7}, "ground_state": {"method": "r²SCAN", "program": "dft", "energy_above_hull_meV_per_atom": 6, "magnetic_order": "antiferromagnetic"}, "notes_on_the_results": {"notes": ["The plasma frequency is 3.17 eV in the ab plane and 2.96 along c, with a root mean square of 3.10. On their own k-mesh, these sums have 0.72 states per eV and atom at the Fermi level.", "The resistivity times λ is 15.0 × 10⁻¹⁶ Ω m² in the ab plane and 16.7 along c, with a harmonic mean of 15.5."]}, "run_times": {"this_property": ["r²SCAN single point with band energies, 13 runs (8 atoms, 720 k-points, spin-polarised): from 13 s (bands at 168 k-points) to 28 s (bands at 665 k-points) on 16 vCPUs (AMD EPYC), summing to 4.6 min.", "BoltzTraP2, band interpolation and Boltzmann transport, 5 runs (8 atoms, 18 bands): from 7 s (168 irreducible k-points) to 64 s (2,662 irreducible k-points) on 4 vCPUs (AMD EPYC), summing to 1.7 min.", "Together these used 81 vCPU-minutes."]}}